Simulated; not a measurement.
{"step": "SiH(CH3)3* → Si(CH3)3* + H*", "covered_by": "Me-amd*, 4 in the cell, or 2.5 a nm²", "abbreviations": {"Me-amd": "N,N'-dimethylacetamidinate, C4H9N2"}, "face": "Ir(111)", "about": "Part of a network of reactions for the thermal atomic layer deposition of Ir on itself. The slab was cut from the crystal at rev-vdW-DF2's lattice (a = 3.859 Å), and is 11.1 Å thick, with its lowest 67% of atoms held. In rev-vdW-DF2's tests of this slab with Cl, CO and an adatom, a finer k-mesh than the energies' moved an energy of adsorption by up to 0.02 eV (1.0%), a wider cell (where the site was the same) by 0.05 eV (2.3%), and more held layers by 0.06 eV (2.9%), where the percentages are of those energies' mean size.", "method": "Plane-wave PAW DFT in our DFT code. rev-vdW-DF2 made the structures and vibrations, from starts that learned potentials proposed, and r²SCAN+rVV10, optB88-vdW and RPBE are single points on those structures. optB88-vdW is close kin to rev-vdW-DF2, so their agreement shows little. RPBE has no dispersion, so it binds large fragments too weakly, to the slab and to each other. A star marks what is adsorbed. Energies are electronic, with no zero-point energy unless they say so. PET-MAD ran with D3 dispersion. The slab is Ir150, with its lowest 100 atoms held, in a cell of 1.61 nm² by 30 Å, with a dipole correction. Its k-mesh is 2×2 shifted for structures and 3×3 shifted for energies, which are extrapolated from a Gaussian smearing of 0.2 eV. Each energy had a search for lower electronic states. rev-vdW-DF2's also tested for a magnet, and the other methods have spin only where it found one. In a bond or a structure the slab's atoms are marked (s) and the layer's (l), and z is from the slab's highest atom under the layer alone. Atoms count as bonded within 1.22 times the sum of their covalent radii plus 0.1 Å, and hollows of different stacking aren't told apart. Wavenumbers are with the slab held still, so by the reduced mass the stretch of a bond to one of its atoms is too low, by up to about half where that atom is much the lighter. The layer is held still too, so the stretch of a heavy atom's bond to one of its light atoms can be several times too low. The layer's copies are spectators, and whatever the equation names is added to them. Every structure has that same count, which stay whole on the slab but are arranged anew, and its energy is taken against the layer alone, as its own search arranged it, which needn't be the lowest way. What is added can squeeze the spectators into the rest of a small cell, which can cost more than on a wide face at this coverage. Only a metal atom that is added, bare or in a complex, may bond to spectators, and not if one of its ligands is their like. Any other bond to one counts as another species, and so as another step. Whether such a layer would form, or last at a process's temperature, isn't tested here. Each reactant and product is at its lowest found, in a cell of its own with the whole layer. But SiH(CH3)3* was sought by landing the free molecule, so a lower form may lie behind a barrier. A path may pass through such a form, and the values still count from the given one.", "the_layer_alone_in_rev-vdW-DF2": {"copies_by_their_bonds": {"N to 1 Ir (×2)": 4}}, "search": "The learned potential PET-MAD began 36 scans and 80 guesses with the bonds half made, and refined the lowest. DFT tried 3 of its lowest paths, and a lower one may exist. Moves between sites, of the spectators too, are taken to be faster than the step.", "known_errors": ["Against 15 barriers of small molecules on Ru, Rh, Ir and NiAl, derived from measurements (three are those of functionals that match molecular beams, one of them RPBE), the mean absolute error was 0.41 eV (46% of the mean size) in rev-vdW-DF2, 0.50 (55%) in r²SCAN+rVV10, 0.35 (39%) in optB88-vdW and 0.16 (18%) in RPBE. On average rev-vdW-DF2 put the 7 from the gas 0.56 eV (77%) too low, the 5 splittings on the surface 0.29 eV (31%) too low and the 3 recombinations 0.28 eV (22%) too high. In rev-vdW-DF2, 29 differences between them of over 0.2 eV (0.87 on average) were 58% off, and 86% had the right sign. So rev-vdW-DF2 missed our pass mark (0.2 eV and 25%, with differences under 50% off and 85% right in sign). RPBE met it. Trends between faces are barely tested. No measured case had a halogen, a precursor or a large ligand, or was on Mo or a silicide.", "That check is of clean faces. Among spectators only two values were checked, water's binding among O on Ru and CO's barrier to burning among O on Rh (with 0.44 of a layer, against the measured 0.5), and the mean absolute error was 0.18 eV (20% of the mean size) in rev-vdW-DF2, 0.33 (37%) in r²SCAN+rVV10, 0.18 (21%) in optB88-vdW and 0.27 (30%) in RPBE. These are too few for a pass.", "A lower arrangement may exist. A fragment that is no step's reactant has seldom had such a start.", "Of 161 random states and tops on covered faces, a search twice as long from another seed found one lower by over 0.1 eV for 29 (18%), by 1.12 eV at most, and only a higher one for 25. It found one for 1 of the 2 that had none.", "In 14 random cases with no spin in the narrower cells, VASP's r²SCAN+rVV10 gave the saddles' heights over their two ends within 0.008 eV of this program's on average (1.0% of their mean size), and 0.04 eV at worst."], "outcome": "On the lowest proposed path DFT couldn't converge this step's saddle, so the barrier is only an estimate, which may be too high or too low. The top is no stationary point: DFT relaxed it with its reacting coordinates held where PET-MAD's path was highest, and with springs on any other bond within the adsorbate that was about to part. ", "in_rev-vdW-DF2": {"apart": {"SiH(CH3)3*": "it lies clear of the slab", "H*": "H to 1 Ir"}, "at_the_top": {"bonds_to_the_slab_Å": "none, and the nearest contact is 3.22 Å", "own_bonds_Å": {"C1–Si5": 1.88, "Si5–H6": 1.51, "Si5–C7": 1.88, "Si5–C11": 1.89}, "bader_charge_e": -0.03, "bader_charges_e": {"C1": -0.72, "Si5": 2.74, "C7": -0.71, "C11": -0.68}, "work_function_eV": {"the_layer_alone": 3.1, "with_it": 3.19}, "to_the_nearest_spectators_Å": ["H9–H(l) 2.14", "H8–H(l) 2.32", "H3–H(l) 2.55"], "structure_Å": "C1 0.00 0.00 3.75; H2 0.50 -0.65 4.48; H3 -1.06 -0.28 3.72; H4 0.41 -0.21 2.74; Si5 0.25 1.80 4.21; H6 -0.49 2.71 3.26; C7 2.08 2.22 4.16; H8 2.66 1.52 4.79; H9 2.28 3.24 4.52; H10 2.46 2.14 3.12; C11 -0.42 2.08 5.96; H12 0.08 1.42 6.68; H13 -1.50 1.86 6.01; H14 -0.28 3.11 6.30; H(l) 2.58 5.24 3.84; H(l) 3.62 -0.59 4.83; H(l) -1.64 -2.25 2.21"}}, "notes": ["Some of the clean face's values are from a cell of another width.", "The clean face's top is no saddle.", "In RPBE the reactant lies above the free molecule at this structure, so barriers and rates from that state mean little there."], "run_times": ["a search for a fragment's layers with the learned potential PET-MAD (270 atoms): 10,262 s on 16 vCPUs (AMD EPYC).", "anneals by molecular dynamics, and relaxations with a learned potential, and not DFT (210 atoms): 48 s on one shared H100.", "relaxations with a learned potential, and not DFT (210 atoms): 1 s on one shared H100.", "rev-vdW-DF2 relaxation of a slab in our DFT code, 4 runs (210 atoms): 426 to 557 s each on 16 vCPUs (AMD EPYC).", "rev-vdW-DF2 single point on a slab in our DFT code, with a search for lower electronic states, 2 runs (210 to 224 atoms): 1,086 to 1,233 s each on 32 vCPUs (Intel Xeon).", "a search for a fragment's poses with the learned potential PET-MAD (164 atoms): 947 s on 16 vCPUs (Intel Xeon).", "a search for a step's saddles with the learned potential PET-MAD, 2 runs (164 to 224 atoms): 6,922 to 8,378 s each on 16 vCPUs (Intel Xeon).", "a search for a fragment's poses among spectators with the learned potential PET-MAD (224 atoms): 1,279 s on 16 vCPUs (Intel Xeon).", "rev-vdW-DF2 search for a saddle and its ends in our DFT code, with the learned potential PET-MAD choosing the steps (224 atoms): 15,571 s on 16 vCPUs (Intel Xeon).", "r²SCAN+rVV10 single point on a slab in our DFT code, with a search for lower electronic states, 2 runs (210 to 224 atoms): 612 to 624 s each on 32 vCPUs (Intel Xeon).", "optB88-vdW single point on a slab in our DFT code, with a search for lower electronic states, 2 runs (210 to 224 atoms): 140 to 194 s each on 32 vCPUs (AMD EPYC, Intel Xeon).", "RPBE single point on a slab in our DFT code, with a search for lower electronic states, 2 runs (210 to 224 atoms): 163 to 217 s each on 32 vCPUs (AMD EPYC, Intel Xeon).", "rev-vdW-DF2 single point on a slab in our DFT code, with a search for lower electronic states (210 atoms): 254 s on 16 vCPUs (Intel Xeon).", "rev-vdW-DF2 force constants of an adsorbate by finite differences in our DFT code, 3 runs (224 atoms): 2,174 to 2,769 s each on 16 vCPUs (Intel Xeon)."]}